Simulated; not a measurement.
{"formula": "FrGdMo2O8", "space_group": "P-3m1", "property": "band gap", "method": {"name": "HSE06, without phonons or spin–orbit coupling, but for the values that name the coupling", "program": "dft", "known_error": "In our tests on 35 oxides of early transition metals to which it gave over 4 eV, HSE06's gap was always wider than the measured one, mostly an edge of absorption, by 1.0 eV on average."}, "notes": ["The least direct gap is taken within one spin.", "That is with the moments along c, and is only an estimate, since a magnet's band edges may be other states in the two methods.", "The remaining notes are on the crystal's structure and ground state.", "Nearly all the compounds of Fr from which the hull is built are copies of like elements' compounds, so a missing competing phase is likelier than usual.", "r²SCAN+U can choose the wrong magnetic order, or give one to a crystal that really has none."], "caution": "The crystal's structure or ground state is in some doubt; see the notes after the results.", "values": {"band_gap_eV": 5.53, "gap_type": "indirect, but nearly direct", "valence_top_at": "M", "conduction_bottom_at": "Γ", "least_direct_gap_eV": 5.54, "least_direct_gap_at": "Γ", "band_gap_with_spin_orbit_eV": 5.46, "sizes_of_the_largest_moments_within_atomic_spheres_μB": {"Gd": 6.87}}, "structure": {"cell": {"a": 6.066, "c": 8.434}, "sites": [["Fr", "1a", 0, 0, 0], ["Gd", "1b", 0, 0, 0.5], ["Mo", "2d", "1/3", "2/3", 0.268], ["O", "2d", "1/3", "2/3", 0.0637], ["O", "6i", 0.1727, 0.8273, 0.3355]], "relaxed_in": "r²SCAN+U (U = 2.7 eV on Mo)", "starting_structure": "a guess, made by putting other elements into another crystal's structure, with its cell estimated from like compounds, by learned potentials and a fit to DFT's volumes"}, "ground_state": {"method": "r²SCAN+U", "program": "dft", "energy_above_hull_meV_per_atom": 29, "band_gap_eV": 4.49, "band_gap_with_spin_orbit_eV": 4.42, "magnetic_order": "ferromagnetic", "kind_of_order_is_decided_in_this_method": false}, "notes_on_the_results": {"notes": ["Both edges belong to the majority spin.", "The gap with spin–orbit coupling is HSE06's, less the 0.07 eV that the coupling takes from the gap in r²SCAN+U on this structure.", "The remaining notes are on the crystal's structure and ground state.", "The crystal lies 29 meV per atom above another structure of this formula, one built by analogy with a form of CsGdMo₂O₈, in space group P2/c.", "The magnetic order is undecided, since the lowest states are too close to rank with confidence.", "The gap depends on the order: in r²SCAN+U and on the same k-points, another state, with opposed spins and no net moment, has a gap that is 0.09 eV wider."]}, "run_times": {"this_property": ["HSE06 single point with band energies (12 atoms, 18 k-points, bands at 2 k-points, spin-polarised): 36 s on 16 vCPUs (Intel Xeon)."]}}